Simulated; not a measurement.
{"formula": "RbBeTiSe3", "space_group": "P2_1/m", "property": "band gap", "method": {"name": "HSE06, without phonons or spin–orbit coupling", "program": "dft", "known_error": "In our tests on 44 magnetic insulators of 3d metals, HSE06 missed the measured gap, mostly an edge of absorption, by 0.7 eV on average, and was usually too wide."}, "notes": ["The least direct gap is taken within one spin.", "HSE06's band edges were sought on its k-mesh, at points where the ground state's bands lie at or near their edges, and where its own levels pointed to a narrower gap. So a place that symmetry doesn't fix is usually taken from those bands, and is only rough.", "HSE06 can hold up moments and open a false gap in a compound that is really a metal, as many with one d electron or a mixed valence are.", "Coordinates of k are in the reciprocal axes of the conventional cell.", "The remaining notes are on the crystal's structure and ground state.", "r²SCAN+rVV10 can give a metal moments that are too large, or that the real one lacks, and can choose the wrong order."], "caution": "Some of these results are doubtful; see the notes after them.", "values": {"band_gap_eV": 1.04, "gap_type": "indirect", "valence_top_at": "zone-boundary point k = (0, 0, 0.5)", "conduction_bottom_at": "Γ", "least_direct_gap_eV": 1.11, "least_direct_gap_at": "near k = (0, 0, 0.33)", "sizes_of_the_largest_moments_within_atomic_spheres_μB": {"Ti": 0.83}}, "structure": {"cell": {"a": 9.122, "b": 3.729, "c": 9.365, "beta": 113.92}, "sites": [["Rb", "2e", 0.2049, 0.25, 0.2415], ["Be", "2e", 0.0823, 0.25, 0.6045], ["Ti", "2e", 0.6477, 0.25, 0.1239], ["Se", "2e", 0.1399, 0.25, 0.8565], ["Se", "2e", 0.5232, 0.25, 0.8293], ["Se", "2e", 0.8121, 0.25, 0.4569]], "relaxed_in": "r²SCAN+rVV10", "starting_structure": "a calculated one from the Alexandria database"}, "ground_state": {"method": "r²SCAN+rVV10", "program": "dft", "energy_above_hull_meV_per_atom": 8, "band_gap_eV": 0.0, "magnetic_order": "ferromagnetic", "kind_of_order_is_decided_in_this_method": false}, "notes_on_the_results": {"notes": ["Both edges belong to the majority spin.", "HSE06's state is the lower of two that were found with the d or f orbitals filled differently, by 9 meV per atom.", "The structure was relaxed as a metal's, since r²SCAN+rVV10 leaves it no gap.", "The remaining notes are on the crystal's structure and ground state.", "The magnetic order is undecided, since the lowest states are too close to rank with confidence.", "The ground state's bands, in r²SCAN+rVV10, touch or overlap only slightly, and that functional can close a real gap."]}, "run_times": {"this_property": ["HSE06 single point with band energies (12 atoms, 63 k-points, bands at 8 k-points, spin-polarised): 2.0 min on 16 vCPUs (Intel Xeon).", "HSE06 single point with band energies, 2 runs (12 atoms, 63 k-points, spin-polarised): 1.9 min (bands at 8 k-points) and 2.0 min (bands at 20 k-points) on 32 vCPUs (Intel Xeon).", "PBEsol+U single point, 2 runs (12 atoms, 12 k-points, spin-polarised): 14 to 15 s each on 4 vCPUs (Intel Xeon).", "PBEsol+U search for the lowest filling of the orbitals (12 atoms, 12 k-points, spin-polarised, light settings): 4.0 min on 4 vCPUs (Intel Xeon).", "Together these used 2.9 vCPU-hours."]}}